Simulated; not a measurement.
{"material": "amorphous Ba₀.₆Al₀.₄O₁.₂ on 4H-SiC", "family": "amorphous insulators on GaN and silicon carbide", "design": {"channel": "4H-SiC", "host": "Ba", "guest": "Al", "share": 0.4, "nitrogen": 0}, "what": "band alignment of amorphous Ba₀.₆Al₀.₄O₁.₂ on 4H-SiC(0001)", "method": "The line-up is the mean of 10 stacks in r²SCAN, and the insulator's edges are the median of 6 vibrating cells in dielectric-dependent PBE0. All were quenched with the learned potential PET-MAD. The channel's edges are HSE06's, with spin–orbit coupling. The code is our DFT code, but for the channel's lattice and spin–orbit shift and the permittivity, which are VASP's. The interfaces are abrupt, with no interlayer. A stack has a gap if r²SCAN gives it over 0.3 eV at its one k-point. The others are averaged in, and the barriers are unsound if they are the majority. The optical permittivity is from r²SCAN in VASP.", "check_against_measurements": {"summary": "Barriers for holes were compared with 18 photoemission values from three groups, mostly of simple oxides on GaN. A change of insulator within one group's values was 0.63 eV off, against 1.03 eV for predicting no change, but among the metal oxides alone it was hardly better than predicting no change. Barriers for electrons failed the same check (1.6 eV off, no better than no change), and oxynitrides, the interface's own dipole and the other properties are unchecked.", "properties": {"barrier for holes": {"bar": "missed, with an error in a change of 0.63 eV, where 0.5 was allowed and predicting no change gives 1.03", "least_change_taken_as_resolved": "0.65 eV"}}, "failed": {"barrier for electrons": "an error in a change of 1.63 eV, against a bar of 0.50 and 1.60 for predicting no change"}}, "known_limit": "Against 12 measured cases on GaN and SiC, ten of this method's conduction edges were within about 0.8 eV, as often high as low. MgO's was about 3 eV too low, and that of an oxide of Al and Ti 1.5 eV too high. So a change in the barrier for electrons between insulators was no better than predicting none.", "caveats": ["By our own rule, a cell is partly crystallised if its cations' strongest Bragg peak is over half a perfect crystal's. Glassy ones have 0.15 to 0.4 of it, and some lie between.", "The hybrid's gaps of these glasses can miss those of real films by about 2 eV either way. Silica's is 9.9 eV against a measured 8.9 (Afanas'ev and Stesmans, 2000), and MgO's barriers on GaN are 2.3 eV for holes and 0.1 for electrons, against a measured 1.2 and 2.8 (Supardan and colleagues, 2019)."], "percent_of_stacks_with_a_gap": 100.0, "channel_gap_ev": 3.137, "values": {"electron_barrier_ev": 0.376, "hole_barrier_ev": 1.844, "insulator_gap_ev": 5.357}, "standard_errors_of_sampling": {"electron_barrier_ev": 0.21, "hole_barrier_ev": 0.2, "insulator_gap_ev": 0.085}, "partly_crystallised_but_counted_with_the_rest": {"stacks": "0 of 10", "cells_of_the_glass": "0 of 6"}, "definitions": "The barrier for holes is the channel's valence edge less the insulator's, and that for electrons is the insulator's conduction edge less the channel's. By our own rule, the glass's valence edge passes over one filled level for every 20 anions, which in oxides usually puts it 0.2 to 0.7 eV under the highest, and with nitrogen can put it further. Its conduction edge passes over up to as many empty levels that are spread over fewer than ten atoms.", "run_times": ["r²SCAN and HSE06 on the channel's crystal in our DFT code (8 atoms): 8 s on 16 vCPUs (Intel Xeon).", "melt, quench and vibrations of the glass with PET-MAD, 6 runs (99 atoms): 1,309 to 2,111 s each on 4 vCPUs (AMD EPYC).", "r²SCAN relaxation of the glass in our DFT code, 6 runs (99 atoms): 98 to 584 s each on 16 vCPUs (AMD EPYC).", "levels of the glass in our DFT code, once with HSE06 and twice with dielectric-dependent PBE0, 6 runs (99 atoms): 202 to 371 s each on 16 vCPUs (AMD EPYC).", "melt and quench of the insulator on the channel with PET-MAD, 10 runs (279 atoms): 486 to 1,387 s each on 16 vCPUs (AMD EPYC, Intel Xeon).", "r²SCAN relaxation of the stack in our DFT code, 10 runs (375 atoms): 350 to 1,085 s each on 16 vCPUs (Intel Xeon)."]}